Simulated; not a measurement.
{"formula": "C15H9NO6", "space_group": "P-1", "property": "electric field gradients and quadrupole couplings", "method": {"name": "r²SCAN+rVV10", "program": "dft", "known_error": "In our tests on 74 crystals, 83 quadrupole couplings of various elements lay typically 10% from the measured ones, and within 25% four times in five, though small ones can be far off."}, "notes": ["The gradients are for atoms at rest. Vzz is the tensor's principal value of largest size. A coupling is the size of eQVzz/h, for the isotope's tabulated quadrupole moment Q (Stone, IAEA, INDC(NDS)-0833, 2021). A site's number counts its element's sites in the structure's order.", "Our tests had no ²H, and no ¹⁴N in a molecule. Where water or a CH₃, NH₃ or NH₄ group turns, a measured coupling is an average, and can be far smaller."], "caution": "Some of these results are doubtful; see the notes after them.", "structure": {"cell": {"a": 7.742, "b": 7.99, "c": 11.011, "alpha": 88.02, "beta": 67.29, "gamma": 70.08}, "sites": [["C", "2i", 0.1018, 0.012, 0.1677], ["C", "2i", 0.1155, 0.1487, 0.0886], ["C", "2i", 0.2074, 0.6481, 0.2608], ["C", "2i", 0.2242, 0.7914, 0.3111], ["C", "2i", 0.2327, 0.4815, 0.4348], ["C", "2i", 0.2328, 0.9431, 0.2322], ["C", "2i", 0.2459, 0.3176, 0.4835], ["C", "2i", 0.2393, 0.6247, 0.5005], ["C", "2i", 0.2369, 0.7896, 0.4402], ["C", "2i", 0.2554, 0.5977, 0.6232], ["C", "2i", 0.2635, 0.2951, 0.6044], ["C", "2i", 0.2607, 0.2246, 0.0702], ["C", "2i", 0.2656, 0.4374, 0.6753], ["C", "2i", 0.3786, 0.0156, 0.2143], ["C", "2i", 0.393, 0.1539, 0.1343], ["H", "2i", -0.0156, 0.9589, 0.1824], ["H", "2i", 0.0106, 0.2036, 0.0423], ["H", "2i", 0.1924, 0.6416, 0.1676], ["H", "2i", 0.2381, 0.211, 0.4302], ["H", "2i", 0.2625, 0.7058, 0.6753], ["H", "2i", 0.2764, 0.4173, 0.7705], ["H", "2i", 0.2717, 0.0515, 0.601], ["H", "2i", 0.3781, 0.3923, 0.9909], ["H", "2i", 0.4856, 0.9655, 0.2595], ["O", "2i", 0.2108, 0.4967, 0.3171], ["O", "2i", 0.2443, 0.9206, 0.493], ["O", "2i", 0.2644, 0.359, 0.9955], ["O", "2i", 0.2757, 0.1407, 0.6586], ["O", "2i", 0.3457, 0.835, 0.8201], ["O", "2i", 0.436, 0.6552, 0.9535], ["N", "2i", 0.4544, 0.7766, 0.8795]], "relaxed_in": "r²SCAN+rVV10", "starting_structure": "a measured one from the Crystallography Open Database"}, "values": {"sites": {"C1": {"Vzz_1e21_V_per_m2": 3.7, "asymmetry": 0.12}, "C2": {"Vzz_1e21_V_per_m2": 2.13, "asymmetry": 0.38}, "C3": {"Vzz_1e21_V_per_m2": -3.95, "asymmetry": 0.09}, "C4": {"Vzz_1e21_V_per_m2": 1.41, "asymmetry": 0.57}, "C5": {"Vzz_1e21_V_per_m2": -3.92, "asymmetry": 0.45}, "C6": {"Vzz_1e21_V_per_m2": 1.99, "asymmetry": 0.55}, "C7": {"Vzz_1e21_V_per_m2": 1.35, "asymmetry": 0.31}, "C8": {"Vzz_1e21_V_per_m2": 1.34, "asymmetry": 0.43}, "C9": {"Vzz_1e21_V_per_m2": 3.95, "asymmetry": 0.34}, "C10": {"Vzz_1e21_V_per_m2": 3.49, "asymmetry": 0.21}, "C11": {"Vzz_1e21_V_per_m2": -3.65, "asymmetry": 0.31}, "C12": {"Vzz_1e21_V_per_m2": -3.36, "asymmetry": 0.33}, "C13": {"Vzz_1e21_V_per_m2": 2.11, "asymmetry": 0.38}, "C14": {"Vzz_1e21_V_per_m2": 3.3, "asymmetry": 0.43}, "C15": {"Vzz_1e21_V_per_m2": 2.87, "asymmetry": 0.53}, "H1": {"Vzz_1e21_V_per_m2": 2.76, "asymmetry": 0.04, "isotope": "2H", "quadrupole_coupling_size_MHz": 0.191, "highest_NQR_line_MHz": 0.145}, "H2": {"Vzz_1e21_V_per_m2": 2.87, "asymmetry": 0.07, "isotope": "2H", "quadrupole_coupling_size_MHz": 0.198, "highest_NQR_line_MHz": 0.152}, "H3": {"Vzz_1e21_V_per_m2": 2.78, "asymmetry": 0.11, "isotope": "2H", "quadrupole_coupling_size_MHz": 0.192, "highest_NQR_line_MHz": 0.149}, "H4": {"Vzz_1e21_V_per_m2": 2.82, "asymmetry": 0.08, "isotope": "2H", "quadrupole_coupling_size_MHz": 0.195, "highest_NQR_line_MHz": 0.15}, "H5": {"Vzz_1e21_V_per_m2": 2.84, "asymmetry": 0.04, "isotope": "2H", "quadrupole_coupling_size_MHz": 0.196, "highest_NQR_line_MHz": 0.149}, "H6": {"Vzz_1e21_V_per_m2": 2.83, "asymmetry": 0.07, "isotope": "2H", "quadrupole_coupling_size_MHz": 0.195, "highest_NQR_line_MHz": 0.15}, "H7": {"Vzz_1e21_V_per_m2": 3.16, "asymmetry": 0.14, "isotope": "2H", "quadrupole_coupling_size_MHz": 0.218, "highest_NQR_line_MHz": 0.172}, "H8": {"Vzz_1e21_V_per_m2": 3.18, "asymmetry": 0.12, "isotope": "2H", "quadrupole_coupling_size_MHz": 0.22, "highest_NQR_line_MHz": 0.172}, "H9": {"Vzz_1e21_V_per_m2": 2.69, "asymmetry": 0.05, "isotope": "2H", "quadrupole_coupling_size_MHz": 0.186, "highest_NQR_line_MHz": 0.142}, "O1": {"Vzz_1e21_V_per_m2": 14.9, "asymmetry": 0.16, "isotope": "17O", "quadrupole_coupling_size_MHz": 9.22, "highest_NQR_line_MHz": 2.75}, "O2": {"Vzz_1e21_V_per_m2": -15.6, "asymmetry": 0.28, "isotope": "17O", "quadrupole_coupling_size_MHz": 9.65, "highest_NQR_line_MHz": 2.85}, "O3": {"Vzz_1e21_V_per_m2": 13.9, "asymmetry": 0.48, "isotope": "17O", "quadrupole_coupling_size_MHz": 8.58, "highest_NQR_line_MHz": 2.47}, "O4": {"Vzz_1e21_V_per_m2": 14.6, "asymmetry": 0.55, "isotope": "17O", "quadrupole_coupling_size_MHz": 9.06, "highest_NQR_line_MHz": 2.58}, "O5": {"Vzz_1e21_V_per_m2": -22.1, "asymmetry": 0.68, "isotope": "17O", "quadrupole_coupling_size_MHz": 13.7, "highest_NQR_line_MHz": 3.82}, "O6": {"Vzz_1e21_V_per_m2": 19.9, "asymmetry": 0.97, "isotope": "17O", "quadrupole_coupling_size_MHz": 12.3, "highest_NQR_line_MHz": 3.28}, "N": {"Vzz_1e21_V_per_m2": -2.33, "asymmetry": 0.49, "Vzz_axis": "at 56° to its shortest bond (to O)", "isotope": "14N", "quadrupole_coupling_size_MHz": 1.15, "highest_NQR_line_MHz": 1.0}}}, "ground_state": {"method": "r²SCAN+rVV10", "program": "dft", "energy_above_hull_meV_per_atom": 340, "magnetic_order": "none"}, "notes_on_the_results": {"notes": ["By Löwdin's projections, N's p orbital along the axis of Vzz holds 1.12 electrons, and the two across it 1.07 each on average. These counts move charge from anions to cations, so they compare only between sites with like neighbours, and to about 0.03 electron. In our tests an imbalance of under 0.2 electron followed the gradient poorly.", "Where the asymmetry is near 1, Vzz's sign and axis say little.", "The remaining notes are on the crystal's structure and ground state.", "Its volume ends 6% smaller than in the measured structure from which it began. The calculation leaves out thermal and zero-point expansion.", "In our tests on crystals of molecules, so narrow a gap in r²SCAN+rVV10 was typically 25 to 40% narrower than HSE06's, which may itself be too narrow."]}, "run_times": {"this_property": ["r²SCAN+rVV10 single point with electric field gradients (62 atoms, 75 k-points): 32 s on 16 vCPUs (Intel Xeon).", "r²SCAN+rVV10 single point (62 atoms, 75 k-points): 32 s on 16 vCPUs (AMD EPYC).", "Together these used 17 vCPU-minutes."]}}